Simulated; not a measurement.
{"formula": "V3AsO9", "space_group": "Cc", "property": "band gap", "method": {"name": "HSE06, without phonons or spin–orbit coupling, but for the values that name the coupling", "program": "dft", "known_error": "In our tests on 25 oxides of early transition metals to which it gave 2 to 4 eV, HSE06 missed the measured gap, mostly an edge of absorption, by 0.4 eV on average, and was usually too wide."}, "notes": ["Coordinates of k are in the reciprocal axes of the conventional cell."], "values": {"band_gap_eV": 3.4, "gap_type": "direct", "valence_top_at": "zone-boundary point k = (1, 0, 0)", "conduction_bottom_at": "zone-boundary point k = (1, 0, 0)", "least_direct_gap_eV": 3.4, "band_gap_with_spin_orbit_eV": 3.4}, "structure": {"cell": {"a": 14.827, "b": 7.37, "c": 10.462, "beta": 124.42}, "sites": [["V", "4a", 0, 0.0441, 0], ["V", "4a", 0.075, 0.4534, 0.9182], ["V", "4a", 0.365, 0.1642, 0.5755], ["As", "4a", 0.2106, 0.2474, 0.7049], ["O", "4a", 0.0429, 0.2301, 0.9417], ["O", "4a", 0.1142, 0.0678, 0.6536], ["O", "4a", 0.1077, 0.4102, 0.5754], ["O", "4a", 0.1779, 0.4449, 0.9091], ["O", "4a", 0.2447, 0.183, 0.5711], ["O", "4a", 0.3375, 0.045, 0.4313], ["O", "4a", 0.4296, 0.411, 0.8568], ["O", "4a", 0.4184, 0.3726, 0.5616], ["O", "4a", 0.4647, 0.0468, 0.7438]], "relaxed_in": "r²SCAN", "starting_structure": "a calculated one from the Alexandria database"}, "ground_state": {"method": "r²SCAN", "program": "dft", "energy_above_hull_meV_per_atom": 29, "band_gap_eV": 2.47, "magnetic_order": "none"}, "notes_on_the_results": {"notes": ["The valence bands are as high at Γ, to within 0.01 eV.", "Spin–orbit coupling doesn't change the gap in r²SCAN on this structure, and so is taken not to change HSE06's."]}, "run_times": {"this_property": ["HSE06 single point with band energies (26 atoms, 3×3×3 k-mesh, bands at 6 k-points): 58 s on 16 vCPUs (AMD EPYC).", "r²SCAN+SOC single point with band energies (26 atoms, 24 k-points, with a search for the band edges over many further k-points): 1.7 min on 16 vCPUs (AMD EPYC).", "Together these used 43 vCPU-minutes.", "Of these, the runs added for a study of the band edges with spin–orbit coupling (methods run: r²SCAN+SOC) used 28 vCPU-minutes.", "A calculation may also rest on runs that weren't added for it."]}}